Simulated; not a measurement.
{"formula": "Ba4RhAu", "space_group": "P2_1/c", "property": "electric field gradients and quadrupole couplings", "method": {"name": "r²SCAN", "program": "dft", "known_error": "These runs use's own PAW data, which differ from the ground state's."}, "notes": ["The gradients are for atoms at rest. Vzz is the tensor's principal value of largest size. A coupling is the size of eQVzz/h, for the isotope's tabulated quadrupole moment Q (Stone, IAEA, INDC(NDS)-0833, 2021). A site's number counts its element's sites in the structure's order.", "Spin–orbit coupling is left out, which can move the gradients at and beside Au. In our tests it moved some heavy elements' by next to nothing, and Bi's in Bi₂Se₃ by over half."], "caution": "Some of these results are doubtful; see the notes after them.", "structure": {"cell": {"a": 8.868, "b": 7.575, "c": 8.877, "beta": 115.7}, "sites": [["Ba", "4e", 0.139, 0.2176, 0.3352], ["Ba", "4e", 0.3325, 0.6854, 0.6338], ["Rh", "2a", 0, 0, 0], ["Au", "2d", 0.5, 0, 0.5]], "relaxed_in": "r²SCAN", "starting_structure": "a calculated one from the Alexandria database"}, "values": {"sites": {"Ba1": {"Vzz_1e21_V_per_m2": 4.39, "asymmetry": 0.72, "isotope": "137Ba", "quadrupole_coupling_size_MHz": 25.0, "highest_NQR_line_MHz": 13.6}, "Ba2": {"Vzz_1e21_V_per_m2": 3.92, "asymmetry": 0.51, "isotope": "137Ba", "quadrupole_coupling_size_MHz": 22.4, "highest_NQR_line_MHz": 11.6}, "Rh": {"Vzz_1e21_V_per_m2": 1.92, "asymmetry": 0.6}, "Au": {"Vzz_1e21_V_per_m2": 11.9, "asymmetry": 0.87, "Vzz_axis": "at 37° to its shortest bond (to Ba)", "isotope": "197Au", "quadrupole_coupling_size_MHz": 157, "highest_NQR_line_MHz": 87.8}}}, "ground_state": {"method": "r²SCAN", "program": "dft", "energy_above_hull_meV_per_atom": 0, "magnetic_order": "none"}, "notes_on_the_results": {"notes": ["By Löwdin's projections in the DFT code, Au's d orbitals hold 9.71 electrons, and dxy + dx²−y² − (dxz + dyz)/2 − dz² is 0.00, with z along the axis of Vzz. These counts move charge from anions to cations, so they compare only between sites with like neighbours, and to about 0.03 electron. A positive imbalance makes Vzz more positive, but uneven p orbitals, which aren't counted, often outweigh it.", "The gradient at Au is less sure than the known error says. Those of linear gold(I) were 11 to 38% too small, and those of square-planar gold(III) up to 1.9 mm/s off, most of all where the measured one is near zero.", "At Ba1, Ba2 and Rh, a coarser mesh of k-points may change the gradient by up to a quarter, or by 0.04 × 10²¹ V/m² where it is small.", "Where the asymmetry is near 1, Vzz's sign and axis say little."]}, "run_times": {"this_property": ["r²SCAN single point with electric field gradients (12 atoms, 360 k-points): 5.6 min on 4 vCPUs (Intel Xeon).", "r²SCAN single point with electric field gradients on a coarser k-mesh as a check (12 atoms, 160 k-points): 1.7 min on 4 vCPUs (Intel Xeon).", "r²SCAN single point (12 atoms, 160 k-points): 25 s on 16 vCPUs (AMD EPYC).", "Together these used 36 vCPU-minutes."]}}